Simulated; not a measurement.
{"material": "amorphous GaScO₃ on GaN", "family": "amorphous insulators on GaN and silicon carbide", "design": {"channel": "GaN", "host": "Ga", "guest": "Sc", "share": 0.5, "nitrogen": 0}, "what": "one periodic stack of amorphous GaScO₃ and GaN(0001), with two interfaces", "formula": "Ga144Sc24H18N120O81", "method": "Quenched from the melt with the learned potential PET-MAD, and partly relaxed in r²SCAN with the channel's inner planes held. The barriers use this stack's line-up, HSE06 edges for the channel, and dielectric-dependent PBE0 edges for the vibrating glass. The channel is two mirrored halves, whose backs are capped with hydrogen and face each other across a gap.", "check_against_measurements": {"summary": "Barriers for holes were compared with 18 photoemission values from three groups, mostly of simple oxides on GaN. A change of insulator within one group's values was 0.63 eV off, against 1.03 eV for predicting no change, but among the metal oxides alone it was hardly better than predicting no change. Barriers for electrons failed the same check (1.6 eV off, no better than no change), and oxynitrides, the interface's own dipole and the other properties are unchecked.", "properties": {"barrier for holes": {"bar": "missed, with an error in a change of 0.63 eV, where 0.5 was allowed and predicting no change gives 1.03", "least_change_taken_as_resolved": "0.65 eV"}}, "failed": {"barrier for electrons": "an error in a change of 1.63 eV, against a bar of 0.50 and 1.60 for predicting no change"}}, "known_limit": "Against 12 measured cases on GaN and SiC, ten of this method's conduction edges were within about 0.8 eV, as often high as low. MgO's was about 3 eV too low, and that of an oxide of Al and Ti 1.5 eV too high. So a change in the barrier for electrons between insulators was no better than predicting none.", "caveats": ["By our own rule, a cell is partly crystallised if its cations' strongest Bragg peak is over half a perfect crystal's. Glassy ones have 0.15 to 0.4 of it, and some lie between.", "The hybrid's gaps of these glasses can miss those of real films by about 2 eV either way. Silica's is 9.9 eV against a measured 8.9 (Afanas'ev and Stesmans, 2000), and MgO's barriers on GaN are 2.3 eV for holes and 0.1 for electrons, against a measured 1.2 and 2.8 (Supardan and colleagues, 2019)."], "against_photoemission": "This very pair wasn't compared. In the check's Ga₂O₃ on GaN, the insulator's conduction edge over the channel's valence edge is 0.38 eV below one group's measured value, and the barrier for holes is within 0.1 eV of one group's measured value. This design may miss by another amount.", "quench_ps": 13.8, "partly_crystallised": false, "strongest_bragg_peak_of_the_cations": 0.229, "barriers_ev": {"electrons": 1.219, "holes": 1.061}, "r2scan_gap_at_one_k_point_ev": 2.395, "largest_force_left_ev_angstrom": 0.076, "structure_from_learned_potential": {"lattice_angstrom": [[9.567, 5.524, 0.0], [-9.567, 5.524, 0.0], [0.0, 0.0, 46.4]], "sites_fractional": [["Ga", 0.9989, 0.4966, 0.605], ["Ga", 0.1629, 0.828, 0.6048], ["Ga", 0.9979, 0.9958, 0.6062], ["Ga", 0.1648, 0.3318, 0.6039], ["Ga", 0.3293, 0.6628, 0.6032], ["Ga", 0.3275, 0.1615, 0.6046], ["Ga", 0.4969, 0.4999, 0.604], ["Ga", 0.6622, 0.829, 0.6049], ["Ga", 0.5009, 0.997, 0.6035], ["Ga", 0.6678, 0.3316, 0.6027], ["Ga", 0.8295, 0.6631, 0.6054], ["Ga", 0.8352, 0.1673, 0.6047], ["N", 0.163, 0.6629, 0.5902], ["N", 0.3315, 0.9968, 0.5916], ["N", 0.1624, 0.1631, 0.5909], ["N", 0.3308, 0.4965, 0.5902], ["N", 0.497, 0.8288, 0.5901], ["N", 0.4971, 0.3306, 0.5914], ["N", 0.6649, 0.6638, 0.5907], ["N", 0.8316, 0.997, 0.5922], ["N", 0.6674, 0.165, 0.5901], ["N", 0.8341, 0.4999, 0.5909], ["N", 0.9961, 0.8302, 0.5912], ["N", 0.0002, 0.3326, 0.5903], ["Ga", 0.166, 0.6661, 0.5486], ["Ga", 0.333, 0.9994, 0.549], ["Ga", 0.1657, 0.166, 0.5489], ["Ga", 0.333, 0.4995, 0.5484], ["Ga", 0.4998, 0.8326, 0.5484], ["Ga", 0.4994, 0.333, 0.5489], ["Ga", 0.6668, 0.6665, 0.5488], ["Ga", 0.8334, 0.9996, 0.5495], ["Ga", 0.6671, 0.1664, 0.5484], ["Ga", 0.8342, 0.5008, 0.5488], ["Ga", 0.9994, 0.833, 0.5492], ["Ga", 0.0, 0.3336, 0.5486], ["N", 0.0, 0.5, 0.5349], ["N", 0.1667, 0.8333, 0.5349], ["N", 0.0, 0.0, 0.5349], ["N", 0.1667, 0.3333, 0.5349], ["N", 0.3333, 0.6667, 0.5349], ["N", 0.3333, 0.1667, 0.5349], ["N", 0.5, 0.5, 0.5349], ["N", 0.6667, 0.8333, 0.5349], ["N", 0.5, 0.0, 0.5349], ["N", 0.6667, 0.3333, 0.5349], ["N", 0.8333, 0.6667, 0.5349], ["N", 0.8333, 0.1667, 0.5349], ["Ga", 0.0, 0.5, 0.4927], ["Ga", 0.1667, 0.8333, 0.4927], ["Ga", 0.0, 0.0, 0.4927], ["Ga", 0.1667, 0.3333, 0.4927], ["Ga", 0.3333, 0.6667, 0.4927], ["Ga", 0.3333, 0.1667, 0.4927], ["Ga", 0.5, 0.5, 0.4927], ["Ga", 0.6667, 0.8333, 0.4927], ["Ga", 0.5, 0.0, 0.4927], ["Ga", 0.6667, 0.3333, 0.4927], ["Ga", 0.8333, 0.6667, 0.4927], ["Ga", 0.8333, 0.1667, 0.4927], ["N", 0.1667, 0.6667, 0.4789], ["N", 0.3333, 1.0, 0.4789], ["N", 0.1667, 0.1667, 0.4789], ["N", 0.3333, 0.5, 0.4789], ["N", 0.5, 0.8333, 0.4789], ["N", 0.5, 0.3333, 0.4789], ["N", 0.6667, 0.6667, 0.4789], ["N", 0.8333, 1.0, 0.4789], ["N", 0.6667, 0.1667, 0.4789], ["N", 0.8333, 0.5, 0.4789], ["N", 0.0, 0.8333, 0.4789], ["N", 1.0, 0.3333, 0.4789], ["Ga", 0.1667, 0.6667, 0.4368], ["Ga", 0.3333, 1.0, 0.4368], ["Ga", 0.1667, 0.1667, 0.4368], ["Ga", 0.3333, 0.5, 0.4368], ["Ga", 0.5, 0.8333, 0.4368], ["Ga", 0.5, 0.3333, 0.4368], ["Ga", 0.6667, 0.6667, 0.4368], ["Ga", 0.8333, 1.0, 0.4368], ["Ga", 0.6667, 0.1667, 0.4368], ["Ga", 0.8333, 0.5, 0.4368], ["Ga", 0.0, 0.8333, 0.4368], ["Ga", 1.0, 0.3333, 0.4368], ["N", 0.0, 0.5, 0.423], ["N", 0.1667, 0.8333, 0.423], ["N", 0.0, 0.0, 0.423], ["N", 0.1667, 0.3333, 0.423], ["N", 0.3333, 0.6667, 0.423], ["N", 0.3333, 0.1667, 0.423], ["N", 0.5, 0.5, 0.423], ["N", 0.6667, 0.8333, 0.423], ["N", 0.5, 0.0, 0.423], ["N", 0.6667, 0.3333, 0.423], ["N", 0.8333, 0.6667, 0.423], ["N", 0.8333, 0.1667, 0.423], ["Ga", 0.0, 0.5, 0.3808], ["Ga", 0.1667, 0.8333, 0.3808], ["Ga", 0.0, 0.0, 0.3808], ["Ga", 0.1667, 0.3333, 0.3808], ["Ga", 0.3333, 0.6667, 0.3808], ["Ga", 0.3333, 0.1667, 0.3808], ["Ga", 0.5, 0.5, 0.3808], ["Ga", 0.6667, 0.8333, 0.3808], ["Ga", 0.5, 0.0, 0.3808], ["Ga", 0.6667, 0.3333, 0.3808], ["Ga", 0.8333, 0.6667, 0.3808], ["Ga", 0.8333, 0.1667, 0.3808], ["N", 0.1667, 0.6667, 0.367], ["N", 0.3333, 1.0, 0.367], ["N", 0.1667, 0.1667, 0.367], ["N", 0.3333, 0.5, 0.367], ["N", 0.5, 0.8333, 0.367], ["N", 0.5, 0.3333, 0.367], ["N", 0.6667, 0.6667, 0.367], ["N", 0.8333, 1.0, 0.367], ["N", 0.6667, 0.1667, 0.367], ["N", 0.8333, 0.5, 0.367], ["N", 0.0, 0.8333, 0.367], ["N", 1.0, 0.3333, 0.367], ["H", 0.3333, 1.0, 0.345], ["H", 0.1667, 0.1667, 0.345], ["H", 0.3333, 0.5, 0.345], ["H", 0.5, 0.8333, 0.345], ["H", 0.6667, 0.6667, 0.345], ["H", 0.6667, 0.1667, 0.345], ["H", 0.8333, 0.5, 0.345], ["H", 0.0, 0.8333, 0.345], ["H", 1.0, 0.3333, 0.345], ["Ga", 0.0024, 0.5027, 0.9987], ["Ga", 0.169, 0.8334, 0.0004], ["Ga", 0.0016, 0.0003, 0.0009], ["Ga", 0.1713, 0.336, 0.0008], ["Ga", 0.3356, 0.6709, 0.0006], ["Ga", 0.3362, 0.1671, 0.0021], ["Ga", 0.5032, 0.5026, 0.0003], ["Ga", 0.6671, 0.8404, 0.9975], ["Ga", 0.5019, 0.0001, 0.0005], ["Ga", 0.6736, 0.3399, 0.9972], ["Ga", 0.8345, 0.67, 0.0023], ["Ga", 0.8373, 0.1707, 0.9998], ["N", 0.167, 0.6672, 0.0139], ["N", 0.3348, 0.0001, 0.0144], ["N", 0.1684, 0.1679, 0.0143], ["N", 0.3364, 0.5016, 0.0137], ["N", 0.5021, 0.8356, 0.0145], ["N", 0.5057, 0.3368, 0.0132], ["N", 0.6656, 0.6719, 0.0133], ["N", 0.8347, 0.0025, 0.0132], ["N", 0.6703, 0.1714, 0.0125], ["N", 0.8371, 0.5029, 0.0139], ["N", 0.0039, 0.8365, 0.0145], ["N", 0.0042, 0.3362, 0.0134], ["Ga", 0.1664, 0.6664, 0.0558], ["Ga", 0.3335, 0.9995, 0.0562], ["Ga", 0.1667, 0.1668, 0.0563], ["Ga", 0.3339, 0.5003, 0.056], ["Ga", 0.5007, 0.8336, 0.056], ["Ga", 0.5019, 0.3343, 0.0557], ["Ga", 0.6661, 0.668, 0.0557], ["Ga", 0.8328, 0.9999, 0.0556], ["Ga", 0.6673, 0.1679, 0.0552], ["Ga", 0.8339, 0.4997, 0.0557], ["Ga", 0.0011, 0.834, 0.0563], ["Ga", 0.0005, 0.3339, 0.0557], ["N", 0.0, 0.5, 0.0698], ["N", 0.1667, 0.8333, 0.0698], ["N", 0.0, 0.0, 0.0698], ["N", 0.1667, 0.3333, 0.0698], ["N", 0.3333, 0.6667, 0.0698], ["N", 0.3333, 0.1667, 0.0698], ["N", 0.5, 0.5, 0.0698], ["N", 0.6667, 0.8333, 0.0698], ["N", 0.5, 0.0, 0.0698], ["N", 0.6667, 0.3333, 0.0698], ["N", 0.8333, 0.6667, 0.0698], ["N", 0.8333, 0.1667, 0.0698], ["Ga", 0.0, 0.5, 0.1119], ["Ga", 0.1667, 0.8333, 0.1119], ["Ga", 0.0, 0.0, 0.1119], ["Ga", 0.1667, 0.3333, 0.1119], ["Ga", 0.3333, 0.6667, 0.1119], ["Ga", 0.3333, 0.1667, 0.1119], ["Ga", 0.5, 0.5, 0.1119], ["Ga", 0.6667, 0.8333, 0.1119], ["Ga", 0.5, 0.0, 0.1119], ["Ga", 0.6667, 0.3333, 0.1119], ["Ga", 0.8333, 0.6667, 0.1119], ["Ga", 0.8333, 0.1667, 0.1119], ["N", 0.1667, 0.6667, 0.1257], ["N", 0.3333, 1.0, 0.1257], ["N", 0.1667, 0.1667, 0.1257], ["N", 0.3333, 0.5, 0.1257], ["N", 0.5, 0.8333, 0.1257], ["N", 0.5, 0.3333, 0.1257], ["N", 0.6667, 0.6667, 0.1257], ["N", 0.8333, 1.0, 0.1257], ["N", 0.6667, 0.1667, 0.1257], ["N", 0.8333, 0.5, 0.1257], ["N", 0.0, 0.8333, 0.1257], ["N", 1.0, 0.3333, 0.1257], ["Ga", 0.1667, 0.6667, 0.1679], ["Ga", 0.3333, 1.0, 0.1679], ["Ga", 0.1667, 0.1667, 0.1679], ["Ga", 0.3333, 0.5, 0.1679], ["Ga", 0.5, 0.8333, 0.1679], ["Ga", 0.5, 0.3333, 0.1679], ["Ga", 0.6667, 0.6667, 0.1679], ["Ga", 0.8333, 1.0, 0.1679], ["Ga", 0.6667, 0.1667, 0.1679], ["Ga", 0.8333, 0.5, 0.1679], ["Ga", 0.0, 0.8333, 0.1679], ["Ga", 1.0, 0.3333, 0.1679], ["N", 0.0, 0.5, 0.1817], ["N", 0.1667, 0.8333, 0.1817], ["N", 0.0, 0.0, 0.1817], ["N", 0.1667, 0.3333, 0.1817], ["N", 0.3333, 0.6667, 0.1817], ["N", 0.3333, 0.1667, 0.1817], ["N", 0.5, 0.5, 0.1817], ["N", 0.6667, 0.8333, 0.1817], ["N", 0.5, 0.0, 0.1817], ["N", 0.6667, 0.3333, 0.1817], ["N", 0.8333, 0.6667, 0.1817], ["N", 0.8333, 0.1667, 0.1817], ["Ga", 0.0, 0.5, 0.2239], ["Ga", 0.1667, 0.8333, 0.2239], ["Ga", 0.0, 0.0, 0.2239], ["Ga", 0.1667, 0.3333, 0.2239], ["Ga", 0.3333, 0.6667, 0.2239], ["Ga", 0.3333, 0.1667, 0.2239], ["Ga", 0.5, 0.5, 0.2239], ["Ga", 0.6667, 0.8333, 0.2239], ["Ga", 0.5, 0.0, 0.2239], ["Ga", 0.6667, 0.3333, 0.2239], ["Ga", 0.8333, 0.6667, 0.2239], ["Ga", 0.8333, 0.1667, 0.2239], ["N", 0.1667, 0.6667, 0.2377], ["N", 0.3333, 1.0, 0.2377], ["N", 0.1667, 0.1667, 0.2377], ["N", 0.3333, 0.5, 0.2377], ["N", 0.5, 0.8333, 0.2377], ["N", 0.5, 0.3333, 0.2377], ["N", 0.6667, 0.6667, 0.2377], ["N", 0.8333, 1.0, 0.2377], ["N", 0.6667, 0.1667, 0.2377], ["N", 0.8333, 0.5, 0.2377], ["N", 0.0, 0.8333, 0.2377], ["N", 1.0, 0.3333, 0.2377], ["H", 0.3333, 1.0, 0.2597], ["H", 0.1667, 0.1667, 0.2597], ["H", 0.3333, 0.5, 0.2597], ["H", 0.5, 0.8333, 0.2597], ["H", 0.6667, 0.6667, 0.2597], ["H", 0.6667, 0.1667, 0.2597], ["H", 0.8333, 0.5, 0.2597], ["H", 0.0, 0.8333, 0.2597], ["H", 1.0, 0.3333, 0.2597], ["Ga", 0.3456, 0.3256, 0.9451], ["Ga", 0.5628, 0.9477, 0.7624], ["O", 0.172, 0.4478, 0.8033], ["O", 0.7988, 0.7926, 0.6926], ["O", 0.4969, 0.6928, 0.8568], ["O", 0.8983, 0.6789, 0.7413], ["O", 0.0251, 0.7847, 0.8538], ["O", 0.4792, 0.6665, 0.6878], ["O", 0.5495, 0.8383, 0.904], ["O", 0.6851, 0.3654, 0.7427], ["Ga", 0.3674, 0.7012, 0.8825], ["Sc", 0.1787, 0.6029, 0.9316], ["O", 0.9304, 0.5139, 0.8485], ["Sc", 0.6257, 0.0071, 0.9298], ["O", 0.8158, 0.3067, 0.6906], ["O", 0.1976, 0.7317, 0.7409], ["Sc", 0.5014, 0.6785, 0.9366], ["O", 0.335, 0.6655, 0.9616], ["O", 0.6685, 0.3291, 0.6428], ["O", 0.2504, 0.767, 0.8996], ["O", 0.4988, 0.6055, 0.7995], ["Ga", 0.4567, 0.5799, 0.7612], ["O", 0.0013, 0.0026, 0.9602], ["O", 0.8443, 0.9173, 0.7456], ["O", 0.0009, 0.6482, 0.6874], ["O", 0.6184, 0.5894, 0.7449], ["O", 0.3576, 0.2706, 0.9081], ["Sc", 0.3593, 0.7279, 0.7213], ["O", 0.0154, 0.4527, 0.9046], ["O", 0.6457, 0.8573, 0.9584], ["O", 0.0089, 0.4933, 0.9591], ["Ga", 0.775, 0.7396, 0.7308], ["O", 0.9964, 0.4888, 0.6455], ["O", 0.7703, 0.5477, 0.7995], ["Sc", 0.9575, 0.9253, 0.8414], ["O", 0.5173, 0.7713, 0.7496], ["O", 0.734, 0.0939, 0.7459], ["Ga", 0.1922, 0.8639, 0.8755], ["O", 0.3386, 0.817, 0.684], ["O", 0.9967, 0.2738, 0.8536], ["O", 0.7076, 0.4125, 0.9013], ["O", 0.7062, 0.3733, 0.9579], ["Sc", 0.837, 0.5917, 0.8747], ["O", 0.5001, 0.0985, 0.9105], ["O", 0.3279, 0.1013, 0.8022], ["O", 0.8482, 0.1941, 0.644], ["O", 0.6364, 0.798, 0.6441], ["Sc", 0.3505, 0.5294, 0.8305], ["O", 0.2271, 0.5788, 0.8556], ["O", 0.0398, 0.1568, 0.9076], ["Ga", 0.0871, 0.8099, 0.7358], ["O", 0.9104, 0.6748, 0.912], ["O", 0.812, 0.6543, 0.6458], ["O", 0.3189, 0.1735, 0.6448], ["Ga", 0.8956, 0.1361, 0.8815], ["O", 0.8571, 0.1819, 0.9588], ["Sc", 0.17, 0.5974, 0.7764], ["Sc", 0.9945, 0.8186, 0.6696], ["O", 0.4652, 0.9698, 0.7308], ["Sc", 0.8501, 0.3511, 0.9316], ["Ga", 0.0457, 0.4576, 0.8657], ["Ga", 0.1616, 0.6609, 0.6657], ["O", 0.4066, 0.1722, 0.7316], ["O", 0.5316, 0.1716, 0.6854], ["Ga", 0.3326, 0.179, 0.838], ["O", 0.9725, 0.5208, 0.7795], ["O", 0.179, 0.3136, 0.9595], ["O", 0.331, 0.9696, 0.8504], ["Ga", 0.9947, 0.3354, 0.6697], ["Sc", 0.1552, 0.1721, 0.6673], ["O", 0.4987, 0.4933, 0.9581], ["Sc", 0.5226, 0.3896, 0.7267], ["Sc", 0.354, 0.0036, 0.7021], ["O", 0.3114, 0.6465, 0.6427], ["O", 0.7517, 0.695, 0.8529], ["O", 0.1531, 0.0814, 0.8574], ["Sc", 0.8256, 0.4892, 0.6726], ["O", 0.1686, 0.9633, 0.9087], ["O", 0.0175, 0.2023, 0.6956], ["Ga", 0.5347, 0.2566, 0.8913], ["Ga", 0.982, 0.9898, 0.7744], ["O", 0.2768, 0.5401, 0.7456], ["O", 0.1683, 0.8388, 0.9599], ["Sc", 0.003, 0.8305, 0.9401], ["Ga", 0.6603, 0.7702, 0.8789], ["Ga", 0.679, 0.1554, 0.6629], ["O", 0.1388, 0.7989, 0.6436], ["O", 0.162, 0.3332, 0.6446], ["Ga", 0.6492, 0.6608, 0.668], ["O", 0.6674, 0.004, 0.6888], ["O", 0.4916, 0.999, 0.9611], ["Ga", 0.0068, 0.162, 0.9465], ["O", 0.1679, 0.496, 0.688], ["O", 0.8347, 0.6923, 0.9634], ["Sc", 0.28, 0.1533, 0.7638], ["O", 0.0061, 0.0897, 0.8093], ["O", 0.8246, 0.9523, 0.8691], ["O", 0.3412, 0.1699, 0.962], ["O", 0.1061, 0.1736, 0.7526], ["Sc", 0.3436, 0.0135, 0.9389], ["O", 0.1203, 0.9455, 0.763], ["O", 0.5002, 0.2803, 0.8551], ["O", 0.4981, 0.9534, 0.7969], ["Sc", 0.6438, 0.1848, 0.7237], ["Ga", 0.8172, 0.5119, 0.7634], ["Sc", 0.6973, 0.6656, 0.8112], ["Ga", 0.3385, 0.9352, 0.8117], ["Sc", 0.1963, 0.341, 0.7277], ["O", 0.2871, 0.3246, 0.8312], ["Ga", 0.519, 0.845, 0.6665], ["O", 0.5373, 0.997, 0.6421], ["O", 0.3256, 0.5698, 0.9121], ["Sc", 0.8296, 0.0408, 0.7146], ["Sc", 0.9833, 0.65, 0.8158], ["Sc", 0.7116, 0.5465, 0.9349], ["O", 0.7834, 0.1651, 0.9057], ["Ga", 0.328, 0.508, 0.6669], ["O", 0.8866, 0.8305, 0.8025], ["O", 0.6455, 0.6554, 0.9103], ["O", 0.0195, 0.9945, 0.6463], ["O", 0.3256, 0.341, 0.6925], ["Ga", 0.1022, 0.2722, 0.8204], ["O", 0.6394, 0.4859, 0.6884], ["O", 0.4851, 0.4975, 0.6447], ["O", 0.1887, 0.7517, 0.8041], ["Ga", 0.1847, 0.1314, 0.895], ["O", 0.1396, 0.9298, 0.7019], ["O", 0.3725, 0.3744, 0.7537], ["Sc", 0.497, 0.3219, 0.6626]]}, "structure_after_r2scan": {"lattice_angstrom": [[9.567, 5.524, 0.0], [-9.567, 5.524, 0.0], [0.0, 0.0, 46.4]], "sites_fractional": [["Ga", 0.9993, 0.4967, 0.6051], ["Ga", 0.1633, 0.8278, 0.605], ["Ga", 0.9986, 0.9962, 0.6064], ["Ga", 0.1647, 0.3317, 0.6041], ["Ga", 0.3295, 0.6626, 0.6036], ["Ga", 0.3277, 0.1618, 0.6051], ["Ga", 0.4973, 0.5002, 0.6041], ["Ga", 0.6627, 0.8287, 0.605], ["Ga", 0.5019, 0.9968, 0.6039], ["Ga", 0.6687, 0.332, 0.6029], ["Ga", 0.8302, 0.6631, 0.6053], ["Ga", 0.835, 0.1671, 0.6049], ["N", 0.1636, 0.6628, 0.5903], ["N", 0.3324, 0.9972, 0.592], ["N", 0.1631, 0.1635, 0.5911], ["N", 0.331, 0.4965, 0.5904], ["N", 0.4973, 0.8285, 0.5903], ["N", 0.4974, 0.3308, 0.5916], ["N", 0.6653, 0.6637, 0.5907], ["N", 0.832, 0.9972, 0.5923], ["N", 0.6677, 0.1651, 0.5902], ["N", 0.8349, 0.5, 0.5908], ["N", 0.997, 0.8307, 0.5913], ["N", 0.0002, 0.3324, 0.5904], ["Ga", 0.166, 0.6661, 0.5487], ["Ga", 0.3331, 0.9995, 0.5493], ["Ga", 0.1658, 0.166, 0.549], ["Ga", 0.3329, 0.4996, 0.5485], ["Ga", 0.4998, 0.8326, 0.5486], ["Ga", 0.4993, 0.333, 0.549], ["Ga", 0.6669, 0.6665, 0.5488], ["Ga", 0.8335, 0.9996, 0.5496], ["Ga", 0.6671, 0.1663, 0.5485], ["Ga", 0.8343, 0.5009, 0.5488], ["Ga", 0.9994, 0.8331, 0.5493], ["Ga", 0.0001, 0.3336, 0.5487], ["N", 0.0, 0.5, 0.5349], ["N", 0.1667, 0.8333, 0.5349], ["N", 0.0, 0.0, 0.5349], ["N", 0.1667, 0.3333, 0.5349], ["N", 0.3333, 0.6667, 0.5349], ["N", 0.3333, 0.1667, 0.5349], ["N", 0.5, 0.5, 0.5349], ["N", 0.6667, 0.8333, 0.5349], ["N", 0.5, 0.0, 0.5349], ["N", 0.6667, 0.3333, 0.5349], ["N", 0.8333, 0.6667, 0.5349], ["N", 0.8333, 0.1667, 0.5349], ["Ga", 0.0, 0.5, 0.4927], ["Ga", 0.1667, 0.8333, 0.4927], ["Ga", 0.0, 0.0, 0.4927], ["Ga", 0.1667, 0.3333, 0.4927], ["Ga", 0.3333, 0.6667, 0.4927], ["Ga", 0.3333, 0.1667, 0.4927], ["Ga", 0.5, 0.5, 0.4927], ["Ga", 0.6667, 0.8333, 0.4927], ["Ga", 0.5, 0.0, 0.4927], ["Ga", 0.6667, 0.3333, 0.4927], ["Ga", 0.8333, 0.6667, 0.4927], ["Ga", 0.8333, 0.1667, 0.4927], ["N", 0.1667, 0.6667, 0.4789], ["N", 0.3333, 1.0, 0.4789], ["N", 0.1667, 0.1667, 0.4789], ["N", 0.3333, 0.5, 0.4789], ["N", 0.5, 0.8333, 0.4789], ["N", 0.5, 0.3333, 0.4789], ["N", 0.6667, 0.6667, 0.4789], ["N", 0.8333, 1.0, 0.4789], ["N", 0.6667, 0.1667, 0.4789], ["N", 0.8333, 0.5, 0.4789], ["N", 0.0, 0.8333, 0.4789], ["N", 1.0, 0.3333, 0.4789], ["Ga", 0.1667, 0.6667, 0.4368], ["Ga", 0.3333, 1.0, 0.4368], ["Ga", 0.1667, 0.1667, 0.4368], ["Ga", 0.3333, 0.5, 0.4368], ["Ga", 0.5, 0.8333, 0.4368], ["Ga", 0.5, 0.3333, 0.4368], ["Ga", 0.6667, 0.6667, 0.4368], ["Ga", 0.8333, 1.0, 0.4368], ["Ga", 0.6667, 0.1667, 0.4368], ["Ga", 0.8333, 0.5, 0.4368], ["Ga", 0.0, 0.8333, 0.4368], ["Ga", 1.0, 0.3333, 0.4368], ["N", 0.0, 0.5, 0.423], ["N", 0.1667, 0.8333, 0.423], ["N", 0.0, 0.0, 0.423], ["N", 0.1667, 0.3333, 0.423], ["N", 0.3333, 0.6667, 0.423], ["N", 0.3333, 0.1667, 0.423], ["N", 0.5, 0.5, 0.423], ["N", 0.6667, 0.8333, 0.423], ["N", 0.5, 0.0, 0.423], ["N", 0.6667, 0.3333, 0.423], ["N", 0.8333, 0.6667, 0.423], ["N", 0.8333, 0.1667, 0.423], ["Ga", 0.0, 0.5, 0.3808], ["Ga", 0.1667, 0.8333, 0.3808], ["Ga", 0.0, 0.0, 0.3808], ["Ga", 0.1667, 0.3333, 0.3808], ["Ga", 0.3333, 0.6667, 0.3808], ["Ga", 0.3333, 0.1667, 0.3808], ["Ga", 0.5, 0.5, 0.3808], ["Ga", 0.6667, 0.8333, 0.3808], ["Ga", 0.5, 0.0, 0.3808], ["Ga", 0.6667, 0.3333, 0.3808], ["Ga", 0.8333, 0.6667, 0.3808], ["Ga", 0.8333, 0.1667, 0.3808], ["N", 0.1667, 0.6667, 0.367], ["N", 0.3333, 1.0, 0.367], ["N", 0.1667, 0.1667, 0.367], ["N", 0.3333, 0.5, 0.367], ["N", 0.5, 0.8333, 0.367], ["N", 0.5, 0.3333, 0.367], ["N", 0.6667, 0.6667, 0.367], ["N", 0.8333, 1.0, 0.367], ["N", 0.6667, 0.1667, 0.367], ["N", 0.8333, 0.5, 0.367], ["N", 0.0, 0.8333, 0.367], ["N", 1.0, 0.3333, 0.367], ["H", 0.3333, 1.0, 0.345], ["H", 0.1667, 0.1667, 0.345], ["H", 0.3333, 0.5, 0.345], ["H", 0.5, 0.8333, 0.345], ["H", 0.6667, 0.6667, 0.345], ["H", 0.6667, 0.1667, 0.345], ["H", 0.8333, 0.5, 0.345], ["H", 0.0, 0.8333, 0.345], ["H", 1.0, 0.3333, 0.345], ["Ga", 0.002, 0.5029, 0.9985], ["Ga", 0.1681, 0.8337, 0.0], ["Ga", 0.0009, 0.0012, 0.0009], ["Ga", 0.1701, 0.3363, 0.0009], ["Ga", 0.3345, 0.6713, 0.0005], ["Ga", 0.3355, 0.1674, 0.002], ["Ga", 0.5025, 0.5034, 0.0003], ["Ga", 0.6661, 0.841, 0.9974], ["Ga", 0.5006, 0.0003, 0.0003], ["Ga", 0.6732, 0.3411, 0.9971], ["Ga", 0.8341, 0.6707, 0.0022], ["Ga", 0.8358, 0.1711, 0.9998], ["N", 0.1662, 0.6679, 0.0139], ["N", 0.334, 0.0003, 0.0142], ["N", 0.1681, 0.1684, 0.0144], ["N", 0.3356, 0.5021, 0.0137], ["N", 0.5012, 0.8362, 0.0145], ["N", 0.5051, 0.3375, 0.0132], ["N", 0.6651, 0.6724, 0.0133], ["N", 0.834, 0.003, 0.0132], ["N", 0.6691, 0.1719, 0.0124], ["N", 0.8369, 0.5039, 0.0138], ["N", 0.0036, 0.8374, 0.0144], ["N", 0.0034, 0.3365, 0.0135], ["Ga", 0.1662, 0.6665, 0.0557], ["Ga", 0.3334, 0.9994, 0.0561], ["Ga", 0.1666, 0.1668, 0.0563], ["Ga", 0.3338, 0.5004, 0.0559], ["Ga", 0.5006, 0.8338, 0.0559], ["Ga", 0.5019, 0.3345, 0.0556], ["Ga", 0.6659, 0.6681, 0.0556], ["Ga", 0.8326, 0.9999, 0.0555], ["Ga", 0.667, 0.1679, 0.0551], ["Ga", 0.8339, 0.4999, 0.0556], ["Ga", 0.0011, 0.8341, 0.0562], ["Ga", 0.0004, 0.3341, 0.0557], ["N", 0.0, 0.5, 0.0698], ["N", 0.1667, 0.8333, 0.0698], ["N", 0.0, 0.0, 0.0698], ["N", 0.1667, 0.3333, 0.0698], ["N", 0.3333, 0.6667, 0.0698], ["N", 0.3333, 0.1667, 0.0698], ["N", 0.5, 0.5, 0.0698], ["N", 0.6667, 0.8333, 0.0698], ["N", 0.5, 0.0, 0.0698], ["N", 0.6667, 0.3333, 0.0698], ["N", 0.8333, 0.6667, 0.0698], ["N", 0.8333, 0.1667, 0.0698], ["Ga", 0.0, 0.5, 0.1119], ["Ga", 0.1667, 0.8333, 0.1119], ["Ga", 0.0, 0.0, 0.1119], ["Ga", 0.1667, 0.3333, 0.1119], ["Ga", 0.3333, 0.6667, 0.1119], ["Ga", 0.3333, 0.1667, 0.1119], ["Ga", 0.5, 0.5, 0.1119], ["Ga", 0.6667, 0.8333, 0.1119], ["Ga", 0.5, 0.0, 0.1119], ["Ga", 0.6667, 0.3333, 0.1119], ["Ga", 0.8333, 0.6667, 0.1119], ["Ga", 0.8333, 0.1667, 0.1119], ["N", 0.1667, 0.6667, 0.1257], ["N", 0.3333, 1.0, 0.1257], ["N", 0.1667, 0.1667, 0.1257], ["N", 0.3333, 0.5, 0.1257], ["N", 0.5, 0.8333, 0.1257], ["N", 0.5, 0.3333, 0.1257], ["N", 0.6667, 0.6667, 0.1257], ["N", 0.8333, 1.0, 0.1257], ["N", 0.6667, 0.1667, 0.1257], ["N", 0.8333, 0.5, 0.1257], ["N", 0.0, 0.8333, 0.1257], ["N", 1.0, 0.3333, 0.1257], ["Ga", 0.1667, 0.6667, 0.1679], ["Ga", 0.3333, 1.0, 0.1679], ["Ga", 0.1667, 0.1667, 0.1679], ["Ga", 0.3333, 0.5, 0.1679], ["Ga", 0.5, 0.8333, 0.1679], ["Ga", 0.5, 0.3333, 0.1679], ["Ga", 0.6667, 0.6667, 0.1679], ["Ga", 0.8333, 1.0, 0.1679], ["Ga", 0.6667, 0.1667, 0.1679], ["Ga", 0.8333, 0.5, 0.1679], ["Ga", 0.0, 0.8333, 0.1679], ["Ga", 1.0, 0.3333, 0.1679], ["N", 0.0, 0.5, 0.1817], ["N", 0.1667, 0.8333, 0.1817], ["N", 0.0, 0.0, 0.1817], ["N", 0.1667, 0.3333, 0.1817], ["N", 0.3333, 0.6667, 0.1817], ["N", 0.3333, 0.1667, 0.1817], ["N", 0.5, 0.5, 0.1817], ["N", 0.6667, 0.8333, 0.1817], ["N", 0.5, 0.0, 0.1817], ["N", 0.6667, 0.3333, 0.1817], ["N", 0.8333, 0.6667, 0.1817], ["N", 0.8333, 0.1667, 0.1817], ["Ga", 0.0, 0.5, 0.2239], ["Ga", 0.1667, 0.8333, 0.2239], ["Ga", 0.0, 0.0, 0.2239], ["Ga", 0.1667, 0.3333, 0.2239], ["Ga", 0.3333, 0.6667, 0.2239], ["Ga", 0.3333, 0.1667, 0.2239], ["Ga", 0.5, 0.5, 0.2239], ["Ga", 0.6667, 0.8333, 0.2239], ["Ga", 0.5, 0.0, 0.2239], ["Ga", 0.6667, 0.3333, 0.2239], ["Ga", 0.8333, 0.6667, 0.2239], ["Ga", 0.8333, 0.1667, 0.2239], ["N", 0.1667, 0.6667, 0.2377], ["N", 0.3333, 1.0, 0.2377], ["N", 0.1667, 0.1667, 0.2377], ["N", 0.3333, 0.5, 0.2377], ["N", 0.5, 0.8333, 0.2377], ["N", 0.5, 0.3333, 0.2377], ["N", 0.6667, 0.6667, 0.2377], ["N", 0.8333, 1.0, 0.2377], ["N", 0.6667, 0.1667, 0.2377], ["N", 0.8333, 0.5, 0.2377], ["N", 0.0, 0.8333, 0.2377], ["N", 1.0, 0.3333, 0.2377], ["H", 0.3333, 1.0, 0.2597], ["H", 0.1667, 0.1667, 0.2597], ["H", 0.3333, 0.5, 0.2597], ["H", 0.5, 0.8333, 0.2597], ["H", 0.6667, 0.6667, 0.2597], ["H", 0.6667, 0.1667, 0.2597], ["H", 0.8333, 0.5, 0.2597], ["H", 0.0, 0.8333, 0.2597], ["H", 1.0, 0.3333, 0.2597], ["Ga", 0.3435, 0.3268, 0.9454], ["Ga", 0.5606, 0.957, 0.763], ["O", 0.1675, 0.4548, 0.8035], ["O", 0.801, 0.7885, 0.6921], ["O", 0.4933, 0.6981, 0.8569], ["O", 0.8981, 0.6896, 0.7421], ["O", 0.0214, 0.7934, 0.8548], ["O", 0.4803, 0.6682, 0.6884], ["O", 0.546, 0.8422, 0.9043], ["O", 0.6847, 0.3783, 0.7426], ["Ga", 0.3639, 0.7075, 0.8823], ["Sc", 0.1752, 0.6089, 0.9314], ["O", 0.9282, 0.5251, 0.8477], ["Sc", 0.6247, 0.0109, 0.9299], ["O", 0.8153, 0.3059, 0.691], ["O", 0.1968, 0.7389, 0.7411], ["Sc", 0.4966, 0.681, 0.9364], ["O", 0.3318, 0.6677, 0.9616], ["O", 0.6713, 0.3331, 0.6428], ["O", 0.2512, 0.7779, 0.8996], ["O", 0.4947, 0.6102, 0.8], ["Ga", 0.4551, 0.5878, 0.7616], ["O", 0.9994, 0.0049, 0.9603], ["O", 0.8441, 0.9269, 0.7457], ["O", 0.002, 0.6497, 0.6877], ["O", 0.6179, 0.6003, 0.7451], ["O", 0.3543, 0.2751, 0.9082], ["Sc", 0.3606, 0.7373, 0.7222], ["O", 0.0113, 0.4634, 0.9039], ["O", 0.6436, 0.8587, 0.9585], ["O", 0.0079, 0.495, 0.9591], ["Ga", 0.7752, 0.749, 0.7307], ["O", 0.9973, 0.4897, 0.6456], ["O", 0.7628, 0.5533, 0.7998], ["Sc", 0.9549, 0.9335, 0.8418], ["O", 0.5171, 0.7808, 0.7509], ["O", 0.7291, 0.106, 0.7467], ["Ga", 0.1896, 0.8722, 0.8756], ["O", 0.3384, 0.8189, 0.6843], ["O", 0.9926, 0.2806, 0.8535], ["O", 0.7047, 0.4174, 0.9012], ["O", 0.7053, 0.3773, 0.958], ["Sc", 0.8334, 0.5973, 0.8744], ["O", 0.4989, 0.105, 0.9106], ["O", 0.3263, 0.1119, 0.8017], ["O", 0.8487, 0.1946, 0.6443], ["O", 0.6377, 0.7968, 0.6441], ["Sc", 0.3456, 0.5331, 0.8309], ["O", 0.2236, 0.5846, 0.8557], ["O", 0.0348, 0.161, 0.9077], ["Ga", 0.0865, 0.8165, 0.7357], ["O", 0.9062, 0.6779, 0.9121], ["O", 0.8136, 0.6535, 0.6456], ["O", 0.3195, 0.1754, 0.6453], ["Ga", 0.8923, 0.1427, 0.8811], ["O", 0.8541, 0.1831, 0.959], ["Sc", 0.1675, 0.6071, 0.7772], ["Sc", 0.993, 0.8185, 0.6695], ["O", 0.4615, 0.9748, 0.731], ["Sc", 0.8483, 0.3567, 0.9311], ["Ga", 0.0405, 0.4655, 0.8648], ["Ga", 0.1626, 0.6619, 0.6659], ["O", 0.4135, 0.1837, 0.7306], ["O", 0.5333, 0.1705, 0.6848], ["Ga", 0.3278, 0.1845, 0.838], ["O", 0.971, 0.5345, 0.78], ["O", 0.1768, 0.3137, 0.9599], ["O", 0.325, 0.9832, 0.8501], ["Ga", 0.9962, 0.3364, 0.6694], ["Sc", 0.1546, 0.1725, 0.668], ["O", 0.4962, 0.4957, 0.9583], ["Sc", 0.5227, 0.4022, 0.7263], ["Sc", 0.3527, 0.0058, 0.7012], ["O", 0.3123, 0.6464, 0.6431], ["O", 0.7486, 0.7022, 0.8525], ["O", 0.147, 0.0894, 0.8576], ["Sc", 0.8277, 0.4896, 0.6727], ["O", 0.1653, 0.9696, 0.9088], ["O", 0.0184, 0.207, 0.696], ["Ga", 0.5321, 0.2617, 0.8911], ["Ga", 0.985, 0.9986, 0.7742], ["O", 0.2768, 0.5496, 0.7461], ["O", 0.1656, 0.8388, 0.9597], ["Sc", 0.0004, 0.8333, 0.94], ["Ga", 0.6564, 0.7749, 0.8788], ["Ga", 0.681, 0.1515, 0.6641], ["O", 0.1391, 0.7984, 0.6437], ["O", 0.1603, 0.3319, 0.6448], ["Ga", 0.6508, 0.6601, 0.6678], ["O", 0.6684, 0.0004, 0.6894], ["O", 0.4883, 0.0003, 0.9609], ["Ga", 0.0036, 0.1639, 0.9465], ["O", 0.1672, 0.496, 0.6883], ["O", 0.834, 0.6947, 0.9635], ["Sc", 0.2827, 0.1644, 0.763], ["O", 0.9991, 0.0945, 0.8089], ["O", 0.8202, 0.958, 0.8694], ["O", 0.3397, 0.1709, 0.962], ["O", 0.1062, 0.183, 0.7526], ["Sc", 0.341, 0.0147, 0.9384], ["O", 0.1232, 0.9566, 0.762], ["O", 0.4942, 0.2882, 0.8555], ["O", 0.4957, 0.9645, 0.7974], ["Sc", 0.6339, 0.1942, 0.7249], ["Ga", 0.8146, 0.5217, 0.764], ["Sc", 0.6955, 0.6753, 0.8108], ["Ga", 0.3353, 0.9458, 0.8116], ["Sc", 0.1959, 0.3512, 0.7274], ["O", 0.281, 0.3283, 0.8307], ["Ga", 0.5212, 0.8434, 0.6668], ["O", 0.5401, 0.9956, 0.6424], ["O", 0.3209, 0.5758, 0.9117], ["Sc", 0.8297, 0.057, 0.7165], ["Sc", 0.9799, 0.6676, 0.8153], ["Sc", 0.7091, 0.5509, 0.9347], ["O", 0.7818, 0.171, 0.9059], ["Ga", 0.3294, 0.5088, 0.6675], ["O", 0.8958, 0.8334, 0.8029], ["O", 0.6417, 0.6591, 0.9101], ["O", 0.0214, 0.9963, 0.6464], ["O", 0.3257, 0.3482, 0.6926], ["Ga", 0.0969, 0.2777, 0.8199], ["O", 0.6393, 0.4865, 0.6882], ["O", 0.4862, 0.4981, 0.6448], ["O", 0.1863, 0.7631, 0.8044], ["Ga", 0.1811, 0.1377, 0.8952], ["O", 0.1398, 0.935, 0.7015], ["O", 0.3717, 0.3827, 0.7533], ["Sc", 0.5006, 0.3222, 0.6622]]}, "definitions": "The barrier for holes is the channel's valence edge less the insulator's, and that for electrons is the insulator's conduction edge less the channel's. By our own rule, the glass's valence edge passes over one filled level for every 20 anions, which in oxides usually puts it 0.2 to 0.7 eV under the highest, and with nitrogen can put it further. Its conduction edge passes over up to as many empty levels that are spread over fewer than ten atoms.", "run_times": ["r²SCAN and HSE06 on the channel's crystal (4 atoms): 11 s on 16 vCPUs (Intel Xeon).", "melt, quench and vibrations of the glass with PET-MAD, 6 runs (115 atoms): 1,742 to 2,979 s each on 4 vCPUs (AMD EPYC, Intel Xeon).", "r²SCAN relaxation of the glass in the DFT code, 6 runs (115 atoms): 110 to 466 s each on 16 vCPUs (AMD EPYC, Intel Xeon).", "levels of the glass in the DFT code, once with HSE06 and twice with dielectric-dependent PBE0, 6 runs (115 atoms): 327 to 579 s each on 16 vCPUs (AMD EPYC).", "melt and quench of the insulator on the channel with PET-MAD, 10 runs (297 atoms): 629 to 1,609 s each on 16 vCPUs (AMD EPYC, Intel Xeon).", "r²SCAN relaxation of the stack in the DFT code, 10 runs (387 atoms): 337 to 1,281 s each on 16 vCPUs (Intel Xeon)."]}